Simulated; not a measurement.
{"formula": "ScIr6Ga5", "space_group": "Cmmm", "property": "Bader charges", "method": {"name": "r²SCAN, with Bader's analysis of the density", "program": "our DFT code", "known_error": "In our tests on over 100 crystals, our DFT code's and VASP's mean charges of an element differed by 0.01 e in the median, and by about 0.3 e at most, in perchlorates, where our DFT code's match a calculation with all the electrons."}, "notes": ["Sites are numbered by element in the order of the structure's list, and are given only where an element's atoms differ by 0.05 e or more.", "A Bader charge is not an oxidation state: in a salt it's usually smaller, and in an alloy it also counts how the atoms share the space.", "Our own script averages the atoms' charges, and gives any maximum of the density on a bond between two like atoms of a non-metal or metalloid to those atoms.", "Electrons between the atoms, as in an electride, count as an atom's unless the density has a maximum there.", "The values leave out spin–orbit coupling."], "structure": {"cell": {"a": 4.309, "b": 12.909, "c": 6.133}, "sites": [["Sc", "2a", 0, 0, 0], ["Ir", "4l", 0, 0.5, 0.2627], ["Ir", "8n", 0, 0.1713, 0.2534], ["Ga", "2d", 0, 0, 0.5], ["Ga", "4i", 0, 0.3371, 0], ["Ga", "4j", 0, 0.3345, 0.5]], "relaxed_in": "r²SCAN", "starting_structure": "a calculated one from the Alexandria database"}, "values": {"mean_charges_e": {"Sc": 1.6, "Ir": -0.96, "Ga": 0.84}, "charges_of_unlike_sites_e": {"Ir1": -1.04, "Ir2": -0.93, "Ga1": 0.83, "Ga2": 0.79, "Ga3": 0.89}, "mean_basin_volumes_Å3": {"Sc": 8.7, "Ir": 18.6, "Ga": 10.1}}, "ground_state": {"method": "r²SCAN", "program": "our DFT code", "energy_above_hull_meV_per_atom": 8, "magnetic_order": "none"}, "run_times": {"this_property": ["Our DFT code, r²SCAN single point with Bader charges (12 atoms, 540 k-points): 15 s on 16 vCPUs (AMD EPYC)."]}}